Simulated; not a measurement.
{"formula": "CeY2I6", "space_group": "C2/m", "property": "Bader charges", "method": {"name": "r²SCAN+rVV10, with Bader's analysis of the density", "program": "our DFT code", "known_error": "In our tests on over 100 crystals, our DFT code's and VASP's mean charges of an element differed by 0.01 e in the median, and by about 0.3 e at most, in perchlorates, where our DFT code's match a calculation with all the electrons."}, "notes": ["A Bader charge is not an oxidation state: in a salt it's usually smaller, and in an alloy it also counts how the atoms share the space.", "Our own script averages the atoms' charges, and gives any maximum of the density on a bond between two like atoms of a non-metal or metalloid to those atoms.", "The values leave out spin–orbit coupling.", "The remaining notes are on the crystal's structure and ground state.", "r²SCAN leaves the 4f electron of trivalent Ce at the Fermi level, which can make an insulator a metal. A partly filled 4f shell has several states in r²SCAN, and a calculation can end in one that is up to 0.1 eV per atom above the lowest.", "Beside the open 4f shell of trivalent Ce, Eu or Yb, the gap in r²SCAN+rVV10 usually opens at the 4f levels, and was 4 to 8 times too narrow in our tests on five oxides.", "With spin–orbit coupling a gap in r²SCAN+rVV10 is usually too narrow, so it needn't be nearer the real one than the gap without.", "r²SCAN+rVV10 can choose the wrong magnetic order, or give one to a crystal that really has none."], "values": {"mean_charges_e": {"Ce": 1.19, "Y": 1.64, "I": -0.74}, "mean_basin_volumes_Å3": {"Ce": 25.9, "Y": 18.2, "I": 45.9}}, "structure": {"cell": {"a": 16.79, "b": 4.129, "c": 10.511, "beta": 111.85}, "sites": [["Ce", "2a", 0, 0, 0], ["Y", "4i", 0.352, 0, 0.6991], ["I", "4i", 0.0168, 0, 0.3205], ["I", "4i", 0.2973, 0, 0.3719], ["I", "4i", 0.3477, 0, 0.9841]], "relaxed_in": "r²SCAN+rVV10", "starting_structure": "a calculated one from the Alexandria database"}, "ground_state": {"method": "r²SCAN+rVV10", "program": "our DFT code", "energy_above_hull_meV_per_atom": 39, "magnetic_order": "antiferromagnetic"}, "run_times": {"this_property": ["Our DFT code, r²SCAN+rVV10 single point with Bader charges (18 atoms, 60 k-points, spin-polarised): 81 s on 16 vCPUs (AMD EPYC)."]}}